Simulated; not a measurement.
{"formula": "YZr2", "space_group": "Cmcm", "property": "optical response and colour of a metal", "method": {"name": "r²SCAN", "program": "dft", "known_error": "In our tests on 21 metals, its reflectance near 633 nm missed the measured one by 4 percentage points in the median, but by 19 to 28 in copper, TiN and AuAl₂, and in an earlier test by 38 in VN."}, "notes": ["The spectrum is that of independent particles, without local fields or spin–orbit coupling. The free electrons' damping isn't calculated, but taken as 0.1 eV. The transitions between bands are smeared by 0.1 eV, and their lifetimes, which would smooth peaks and dips, are left out.", "A reflectance is a flat surface's at normal incidence, and the colour is that of its mirror reflection in daylight. They and ε are means over polarisations. The film is free-standing and has that mean ε, and the sunlight is AM1.5G. The sphere is far smaller than the wavelength, and a value for a range is a mean over photon energy.", "The lowest plasmon is taken as the first energy at which ε₁ rises through zero with an ε₂ under 2, or under 5 if that zero is sharp. The strongest peak of energy loss can lie far higher."], "caution": "The crystal's structure or ground state is in some doubt; see the notes after the results.", "structure": {"cell": {"a": 3.349, "b": 17.73, "c": 5.276}, "sites": [["Y", "4c", 0, 0.2156, 0.25], ["Zr", "4c", 0, 0.5508, 0.25], ["Zr", "4c", 0, 0.8973, 0.25]], "relaxed_in": "r²SCAN", "starting_structure": "a calculated one from the Alexandria database"}, "values": {"unscreened_plasma_energy_of_free_electrons_eV": 2.89, "least_unscreened_plasma_energy_over_polarisations_eV": 2.52, "polarisation_of_plasmon_and_onset": "along a", "lowest_plasmon_eV": 7.32, "interband_onset_eV": null, "reflectance_percent": {"450 nm": 57, "550 nm": 60, "633 nm": 60, "650 nm": 59}, "permittivity_at_633_nm": {"ε1": -2.1, "ε2": 27}, "interband_ε2": {"0.5 eV": 57, "0.75 eV": 49, "1 eV": 38, "1.25 eV": 31, "1.5 eV": 29, "2 eV": 26, "3 eV": 15, "5 eV": 5.8}, "plasmonic_quality_−ε1/ε2_at_633_nm": 0.08, "colour_CIELAB": {"L*": 82, "a*": -1, "b*": 2, "C*": 3}, "sunlight_absorbed_by_an_opaque_piece_percent": 40, "daylight_through_a_10_nm_film_percent": 19, "width_of_hyperbolic_range_eV": 0.0, "absorption_of_a_small_sphere_in_water_um2_per_um3": {"400 to 700 nm": 14, "700 to 1350 nm": 4.5}, "mean_interband_ε2_from_800_to_2500_nm": 39}, "ground_state": {"method": "r²SCAN", "program": "dft", "energy_above_hull_meV_per_atom": 93, "magnetic_order": "none"}, "notes_on_the_results": {"notes": ["The free electrons' plasma energy is 2.89 eV (3.2 along a, 2.5 along b and 2.9 along c). The plasmon is given for light polarised along a, where the crystal conducts best. That polarisation's ε₁ first rises through zero at 0.65 eV, but with an ε₂ of 43 that is too damped to count as a plasmon. The lowest zero that is sharp, or has little loss, is the plasmon at 7.32 eV. By axis, the lowest plasmons are: 7.32 eV (a zero at 0.65 eV is too damped) along a, 7.15 eV (a zero at 0.74 eV is too damped) along b and none under 8 eV (a zero at 0.56 eV is too damped) along c.", "For light polarised along a, the ε₂ of the transitions between bands is already over 1 at 0.3 eV, the lowest energy that is looked at, so no onset is given. A clear window, in which it stays under 1 just above the plasmon, is looked for only where the plasmon lies under 5 eV.", "At 633 nm, by axis, ε is 1.4 + 29i along a, −0.27 + 24i along b and −7.5 + 29i along c. Depending on the polarisation, it reflects 58% along a, 57% along b and 64% along c, a contrast of 8 points by the unrounded values.", "The absorption of a small sphere of it in water has no strong, clear peak between 0.5 and 5 eV, but rises to 93 μm² per μm³ by 5 eV. The sphere's plasmon needs ε₁ near −3.5 and a small ε₂.", "From 0.56 eV to 1.54 eV, ε₁ is negative for one polarisation and positive for another, and that is the widest of several such stretches. But to count as hyperbolic it has to be larger in size than ε₂ in both, and no such range is 0.05 eV wide. Within that stretch it comes nearest at 1.15 eV, where ε is 4.4 + 28i along a, 3.7 + 29i along b and −6.4 + 40i along c.", "The remaining notes are on the crystal's structure and ground state.", "Another structure of this formula, one from OQMD in space group Cmcm too but with its atoms arranged differently, lies 20 meV per atom below the crystal."]}, "run_times": {"this_property": ["r²SCAN single point with independent-particle optics (6 atoms, 360 k-points, 180-point k-mesh for the optics, 110 bands, k·p interpolation between the k-points): 71 s on 4 vCPUs (Intel Xeon)."]}}